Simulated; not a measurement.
{"formula": "Na5ICl4", "space_group": "I4/m", "property": "orbital make-up of the electronic states", "method": {"name": "r²SCAN+rVV10, with Löwdin's projections of the states", "program": "our DFT code", "known_error": "In our tests on 61 crystals, our DFT code and VASP agreed within 0.05 eV on a centre and 1 point on a share nine times in ten, but another choice of orbitals often changes a share by 10 to 60% of itself, and typically moves a centre by 0.1 eV, or by 0.3 for an early metal's d and 0.7 for a metal's p."}, "notes": ["Our DFT code projects the states on free atoms' orbitals, made orthogonal by Löwdin's method, and our own script averages over energy, so counts and shares are approximate.", "A shell's centre is the mean energy of the middle 80% of its filled states, over all its element's atoms, and its marks are the means around their 10% and 90% points. Its count includes its share of the bonds, so a formally empty shell has one too.", "Energies are from the valence-band top, and states are counted down to −17 eV. A shell may have gaps between its marks, so its centre is a mean and needn't be a level. Weight in a distant band can pull a mark far out, and the centre too.", "The shares of the highest filled and the lowest empty state are means over any states that are degenerate with them. Those within 0.3 eV can differ, since a flatter band nearby can outweigh that state.", "These states are calculated without spin–orbit coupling, which would split I 5p.", "The remaining notes are on the crystal's structure and ground state.", "The gap of a halide in r²SCAN+rVV10 is typically 25 to 35% too narrow, by our tests.", "With spin–orbit coupling a gap in r²SCAN+rVV10 is usually too narrow, so it needn't be nearer the real one than the gap without."], "caution": "Some of these results are doubtful; see the notes after them.", "values": {"filled_shells": {"I 5p": {"electrons_per_atom": 5.7, "centre_eV": -0.42, "lower_mark_eV": -1.9, "upper_mark_eV": -0.1}, "Cl 3p": {"electrons_per_atom": 5.8, "centre_eV": -1.41, "lower_mark_eV": -2.1, "upper_mark_eV": -0.8}}, "shares_within_0.3_eV_of_the_valence_band_top_percent": {"I 5p": 73, "Cl 3p": 26, "the rest": 2}, "shares_within_0.3_eV_of_the_conduction_band_bottom_percent": {"Cl 3p": 2, "I 5p": 1, "the rest": 98}, "shares_of_the_highest_filled_state_percent": {"I 5p": 70, "Cl 3p": 29, "the rest": 1}, "shares_of_the_lowest_empty_state_percent": {"the rest": 100}}, "structure": {"cell": {"a": 9.086, "c": 5.806}, "sites": [["Na", "2a", 0, 0, 0], ["Na", "8h", 0.1813, 0.3895, 0], ["I", "2b", 0, 0, 0.5], ["Cl", "8h", 0.1041, 0.6965, 0]], "relaxed_in": "r²SCAN+rVV10", "starting_structure": "a calculated one from the Alexandria database"}, "ground_state": {"method": "r²SCAN+rVV10", "program": "our DFT code", "energy_above_hull_meV_per_atom": 34, "magnetic_order": "none"}, "notes_on_the_results": {"notes": ["The rest of the states lies in shells that aren't named, such as most elements' outer s, or in no orbital, as between the atoms. At the conduction-band bottom it is so large that the named shells are a poor description. Most metals' empty p shells aren't projected on, so their neighbours' counts and shares take in part of that weight."]}, "run_times": {"this_property": ["Our DFT code, r²SCAN+rVV10 single point with density of states (10 atoms, 5×5×5 k-mesh, 12×12×12 k-mesh for the density of states): 14 s on 16 vCPUs (AMD EPYC)."]}}